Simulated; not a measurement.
{"formula": "Y3RuSn2", "space_group": "Pnma", "property": "electric field gradients and quadrupole couplings", "method": {"name": "r²SCAN", "program": "dft", "known_error": "In our tests on 74 crystals, 83 quadrupole couplings of various elements lay typically 10% from the measured ones, and within 25% four times in five, though small ones can be far off."}, "notes": ["The gradients are for atoms at rest. Vzz is the tensor's principal value of largest size. A coupling is the size of eQVzz/h, for the isotope's tabulated quadrupole moment Q (Stone, IAEA, INDC(NDS)-0833, 2021). A site's number counts its element's sites in the structure's order.", "Spin–orbit coupling is left out, which can move the gradients at and beside Sn. In our tests it moved some heavy elements' by next to nothing, and Bi's in Bi₂Se₃ by over half."], "caution": "Some of these results are doubtful; see the notes after them.", "values": {"sites": {"Y1": {"Vzz_1e21_V_per_m2": -3.95, "asymmetry": 0.19}, "Y2": {"Vzz_1e21_V_per_m2": -5.95, "asymmetry": 0.43}, "Y3": {"Vzz_1e21_V_per_m2": 6.01, "asymmetry": 0.27}, "Ru": {"Vzz_1e21_V_per_m2": 13.8, "asymmetry": 0.34, "Vzz_axis": "at 81° to its shortest bond (to Sn)", "isotope": "101Ru", "quadrupole_coupling_size_MHz": 154, "highest_NQR_line_MHz": 45.1}, "Sn1": {"Vzz_1e21_V_per_m2": 2.52, "asymmetry": 1.0}, "Sn2": {"Vzz_1e21_V_per_m2": -8.8, "asymmetry": 0.04}}}, "structure": {"cell": {"a": 12.387, "b": 4.357, "c": 11.61}, "sites": [["Y", "4c", 0.0547, 0.25, 0.1307], ["Y", "4c", 0.2423, 0.25, 0.7888], ["Y", "4c", 0.3791, 0.25, 0.0464], ["Ru", "4c", 0.1278, 0.25, 0.3682], ["Sn", "4c", 0.0018, 0.25, 0.6906], ["Sn", "4c", 0.3118, 0.25, 0.4948]], "relaxed_in": "r²SCAN", "starting_structure": "a calculated one from the Alexandria database"}, "ground_state": {"method": "r²SCAN", "program": "dft", "energy_above_hull_meV_per_atom": 34, "magnetic_order": "none"}, "notes_on_the_results": {"notes": ["By Löwdin's projections, Ru's d orbitals hold 7.58 electrons, and dxy + dx²−y² − (dxz + dyz)/2 − dz² is −0.12, with z along the axis of Vzz. These counts move charge from anions to cations, so they compare only between sites with like neighbours, and to about 0.03 electron. A positive imbalance makes Vzz more positive, but uneven p orbitals, which aren't counted, often outweigh it.", "At Y1, Y2, Y3, Sn1 and Sn2, a coarser mesh of k-points may change the gradient by up to a quarter, or by 0.04 × 10²¹ V/m² where it is small.", "Where the asymmetry is near 1, Vzz's sign and axis say little."]}, "run_times": {"this_property": ["r²SCAN single point with electric field gradients, 2 runs (24 atoms): 32 s (144 k-points) and 56 s (320 k-points) on 16 vCPUs (Intel Xeon).", "r²SCAN single point (24 atoms, 144 k-points): 75 s on 16 vCPUs (Intel Xeon).", "Together these used 43 vCPU-minutes."]}}